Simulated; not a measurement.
{"formula": "PbPa2O6", "space_group": "P-3m1", "property": "electric field gradients and quadrupole couplings", "method": {"name": "r²SCAN", "program": "dft", "known_error": "In our tests on 74 crystals, 83 quadrupole couplings of various elements lay typically 10% from the measured ones, and within 25% four times in five, though small ones can be far off."}, "notes": ["The gradients are for atoms at rest. Vzz is the tensor's principal value of largest size. A coupling is the size of eQVzz/h, for the isotope's tabulated quadrupole moment Q (Stone, IAEA, INDC(NDS)-0833, 2021). A site's number counts its element's sites in the structure's order. The gradients are calculated with harder PAW data than usual, which can change the gradients at elements other than Pa by about a tenth.", "Spin–orbit coupling is left out, which can move the gradients at and beside Pb and Pa. In our tests it moved some heavy elements' by next to nothing, and Bi's in Bi₂Se₃ by over half.", "The remaining notes are on the crystal's structure and ground state.", "Few compounds of Pa have been made, so a missing competing phase is likelier than usual.", "Where empty 5f levels set the gap, that in r²SCAN can be far narrower than a hybrid functional's, and we haven't tested it against measurement.", "With spin–orbit coupling a gap in r²SCAN is usually too narrow, so it needn't be nearer the real one than the gap without."], "values": {"sites": {"Pb": {"Vzz_1e21_V_per_m2": 9.37, "asymmetry": 0.0}, "Pa": {"Vzz_1e21_V_per_m2": -10.5, "asymmetry": 0.0, "Vzz_axis": "along c (towards a neighbouring O)"}, "O1": {"Vzz_1e21_V_per_m2": -1.22, "asymmetry": 0.0, "isotope": "17O", "quadrupole_coupling_size_MHz": 0.758, "highest_NQR_line_MHz": 0.227}, "O2": {"Vzz_1e21_V_per_m2": -0.7, "asymmetry": 0.0, "isotope": "17O", "quadrupole_coupling_size_MHz": 0.435, "highest_NQR_line_MHz": 0.131}, "O3": {"Vzz_1e21_V_per_m2": 1.07, "asymmetry": 0.0, "isotope": "17O", "quadrupole_coupling_size_MHz": 0.664, "highest_NQR_line_MHz": 0.199}}}, "structure": {"cell": {"a": 3.921, "c": 9.657}, "sites": [["Pb", "1a", 0, 0, 0], ["Pa", "2d", "1/3", "2/3", 0.3384], ["O", "2c", 0, 0, 0.2936], ["O", "2d", "1/3", "2/3", 0.127], ["O", "2d", "1/3", "2/3", 0.5751]], "relaxed_in": "r²SCAN", "starting_structure": "a guess, made by putting other elements into another crystal's structure, and relaxing or resizing it with learned potentials"}, "ground_state": {"method": "r²SCAN", "program": "dft", "energy_above_hull_meV_per_atom": 0, "magnetic_order": "none"}, "run_times": {"this_property": ["r²SCAN single point with electric field gradients (9 atoms, 400 k-points, 800 eV cutoff): 31 s on 4 vCPUs (AMD EPYC)."]}}